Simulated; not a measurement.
{"material": "amorphous SiO₂/largely crystalline HfO₂ with an oxide layer of 50% Ge and 50% Lu", "family": "dipole layers between amorphous silica and largely crystalline hafnia", "design": {"dopant": "Ge", "codopant": "Lu", "share": 50}, "added_cations_1e14_per_cm2": {"Ge": 3.63, "Lu": 3.63}, "method": "Learned potentials made this structure. NEP89 quenched the two films, and PET-MAD relaxed them, and then, with every mass set to 25 u, melted the middle of the stack at 5000 K, held it at 3200 K for 4.5 ps, cooled it to 1400 K in 9 ps and then to 100 K, and relaxed it. r²SCAN at 500 eV (PAW, Γ point, dipole correction) then relaxed it for up to 12 steps, towards 0.12 eV/Å. Atoms tagged 0 stayed where the potentials put them, and those tagged 2 moved as one body. The undoped stacks' and crystalline oxides' values were calculated beforehand in the DFT code, with the same PAW files. A threshold shift is the vacuum step of a blank, which is the same stack with a layer of HfO₂, less this stack's.", "check_against_measurements": "This method missed its check: for six elements, differences between mean shifts were 0.32 V off, where 0.25 was allowed and predicting no change gives 0.44. That supports a large change's direction, and not its size. The other quantities are unchecked. No measured shift was compared for Ge. No measured shift was compared for Lu.", "limits": "There is no silicon channel, gate metal or fixed charge, and the layer was put at the interface by hand. The potentials have no explicit long-range electrostatics. PET-MAD's energies favour large dipoles more than r²SCAN's do, so it probably exaggerates differences between layers. The slab's free faces can set its gap. The melt's height is fixed by an assumed volume for each oxide, which the added thickness mostly repeats.", "note": "This is one small glass. Its step scatters from glass to glass by 0.6 to 1.2 V, depending on the layer, so only the mean of many is a prediction. A state's shares are as the DFT code divides it among the atoms, and another division would give other shares.", "zero_of_the_shifts": "The blank only adds HfO₂ to HfO₂, which should shift nothing, yet its vacuum step lies 0.26 ± 0.05 V from that of the stack with no layer, for an unknown cause. So the zero of these shifts is unsure by about that much, and those from the blank were mostly more negative than the measured ones. This layer's mean shift is negative from the blank and positive from the stack with no layer, so the calculation doesn't show which way it moves a threshold.", "threshold_shift_of_all_cells_V": {"mean": -0.124, "standard_error": 0.075, "cells": 124, "mean_from_the_stack_with_no_layer": 0.142}, "r2SCAN": {"vacuum_step_hafnia_less_silica_eV": -0.437, "slab_gap_eV": 1.978, "highest_filled_state_shares": {"O": 0.95, "Si": 0.0, "Hf": 0.05, "Lu": 0.0, "Ge": 0.0}, "lowest_empty_state_shares": {"O": 0.53, "Si": 0.0, "Hf": 0.01, "Lu": 0.02, "Ge": 0.44}, "threshold_shift_V": -0.531, "largest_force_left_eV_per_angstrom": 5.818, "dopants": {"Ge": {"effective_coordination_number": 3.5, "oxygen_bond_angstrom": 1.751, "share_of_its_oxygens_on_Si": 0.27, "share_of_its_oxygens_on_Hf": 0.27}, "Lu": {"effective_coordination_number": 5.29, "oxygen_bond_angstrom": 2.234, "share_of_its_oxygens_on_Si": 0.4, "share_of_its_oxygens_on_Hf": 0.65}}, "Si_O_Si_bridges": 41, "oxygens_on_one_Si": 15, "O_O_bonds": 0}, "structure_from_the_learned_potentials": {"cell_angstrom": [10.5, 10.5, 29.0], "elements": "O O O Si O O Si O O Si Si Si O O Si Si O Si O Si O Si Si Si O O Si O Si O O O Si Si O O Si O O Si O O Si O O O O O O O O O O Si O Si Si O O Si O O O O O O O O Si O O O O Hf Hf O O O O O O O O Hf Hf O O Hf O O O Hf O O O O Hf Hf O O O O Hf O Hf O O O Hf O Hf Hf O O O O O Hf Hf Hf O O O Hf Hf O O Hf O Hf O O O Hf O Hf O O O O Hf O Hf O O Lu O O Lu O Lu Lu O Ge O Ge Ge O Ge O O O O O O O", "tags": "0110111100111100010000100000110111010111101111010000110011100111100010102121122122212112121111111122221112222122121112211221221112222211211222111111111111111111111111", "positions_angstrom": [[9.99, 1.163, 5.304], [4.875, 9.779, 10.556], [0.008, 4.903, 19.552], [6.334, 0.602, 7.093], [10.155, 8.254, 9.258], [7.812, 5.311, 12.513], [6.838, 2.864, 11.302], [0.408, 9.308, 11.376], [8.33, 4.993, 7.796], [7.31, 4.896, 9.06], [0.042, 1.79, 9.236], [4.18, 8.515, 9.772], [8.293, 9.647, 10.584], [0.441, 2.92, 10.306], [10.016, 8.405, 7.684], [2.273, 7.023, 6.914], [2.165, 5.665, 6.016], [7.617, 6.588, 11.59], [5.89, 4.426, 8.38], [10.462, 2.546, 6.093], [2.137, 4.033, 8.085], [7.879, 7.685, 5.87], [3.918, 3.332, 11.025], [8.198, 4.75, 6.179], [9.816, 9.944, 7.183], [5.176, 10.099, 6.541], [4.969, 8.501, 6.763], [7.59, 0.715, 6.075], [4.206, 0.476, 11.444], [7.259, 6.215, 9.999], [8.616, 7.689, 7.308], [3.986, 1.791, 10.499], [1.094, 4.035, 11.301], [9.569, 8.654, 10.716], [2.608, 6.528, 8.439], [7.633, 3.702, 10.148], [9.007, 10.452, 5.858], [6.4, 5.155, 15.802], [3.833, 4.487, 9.899], [7.738, 0.454, 9.827], [2.617, 0.031, 11.754], [3.49, 7.952, 6.319], [7.969, 9.106, 15.869], [9.032, 7.402, 11.541], [9.027, 1.355, 9.533], [4.808, 0.68, 12.928], [8.546, 9.016, 5.107], [7.555, 2.594, 12.733], [6.987, 0.029, 8.458], [0.841, 7.789, 6.963], [8.214, 6.169, 5.336], [1.482, 3.083, 5.732], [4.205, 7.239, 10.787], [6.136, 1.989, 19.223], [6.249, 7.796, 6.025], [5.566, 3.624, 6.981], [2.527, 5.13, 9.211], [6.474, 7.595, 12.197], [1.069, 0.559, 9.505], [2.477, 4.132, 6.5], [10.492, 2.224, 7.675], [6.706, 1.339, 10.705], [7.278, 1.702, 17.959], [2.612, 9.008, 9.619], [2.54, 3.491, 11.885], [5.664, 2.043, 7.294], [4.088, 3.887, 6.353], [4.992, 8.235, 8.352], [1.654, 9.962, 10.546], [6.736, 4.058, 5.932], [1.409, 5.308, 10.331], [9.41, 3.754, 5.749], [3.565, 0.405, 21.88], [8.801, 6.128, 16.462], [2.153, 5.662, 22.364], [7.399, 2.239, 20.285], [4.722, 5.799, 13.398], [8.773, 2.163, 23.844], [8.775, 9.159, 23.845], [2.522, 5.63, 20.198], [1.038, 0.412, 22.079], [6.289, 3.913, 22.08], [0.716, 9.163, 23.891], [9.061, 3.934, 13.38], [10.069, 0.411, 23.472], [7.979, 7.043, 18.03], [8.543, 9.698, 17.277], [2.154, 9.161, 22.365], [8.109, 2.395, 15.442], [8.774, 5.663, 23.847], [10.303, 2.389, 13.845], [8.828, 3.973, 19.678], [8.39, 4.382, 17.701], [2.102, 1.919, 20.214], [3.111, 4.087, 18.216], [9.746, 2.183, 19.241], [3.448, 7.435, 19.602], [6.9, 3.304, 16.766], [8.817, 7.406, 21.887], [3.524, 9.159, 23.838], [8.817, 0.407, 21.888], [0.715, 2.162, 23.892], [3.36, 2.705, 16.458], [2.832, 9.262, 20.158], [1.384, 5.278, 18.249], [6.29, 0.414, 22.079], [3.564, 3.909, 21.881], [1.036, 3.912, 22.076], [4.817, 7.412, 23.466], [2.462, 1.74, 15.075], [7.405, 9.163, 22.372], [2.152, 2.163, 22.364], [7.444, 9.045, 20.214], [5.963, 2.162, 23.893], [7.588, 5.562, 20.288], [1.795, 8.925, 15.37], [0.179, 10.129, 18.9], [4.816, 0.411, 23.465], [10.069, 3.911, 23.47], [0.935, 1.458, 18.516], [5.71, 3.495, 18.488], [1.038, 7.411, 22.078], [6.29, 7.413, 22.081], [4.198, 4.253, 19.845], [4.817, 3.911, 23.465], [5.964, 5.661, 23.893], [0.117, 6.381, 17.062], [10.186, 2.414, 15.733], [0.242, 0.726, 16.584], [7.404, 2.163, 22.371], [3.522, 2.16, 23.835], [3.524, 5.663, 23.836], [0.717, 5.66, 23.891], [10.069, 7.411, 23.47], [3.653, 8.328, 13.373], [6.829, 7.282, 19.499], [3.566, 7.407, 21.88], [5.556, 0.436, 19.095], [6.65, 8.136, 16.016], [8.814, 3.91, 21.888], [7.404, 5.662, 22.373], [5.963, 9.164, 23.892], [3.682, 0.605, 19.76], [5.058, 6.095, 19.768], [5.038, 8.168, 18.318], [8.526, 0.227, 19.222], [4.794, 2.326, 20.294], [9.151, 7.998, 15.554], [6.516, 1.268, 14.296], [2.963, 1.174, 17.908], [3.081, 10.4, 14.364], [0.212, 8.985, 17.02], [5.306, 2.348, 15.805], [4.765, 7.292, 12.477], [9.398, 4.654, 15.16], [4.826, 5.569, 15.155], [2.349, 7.349, 14.664], [0.085, 4.602, 12.361], [5.045, 8.509, 16.573], [3.548, 4.505, 15.564], [2.201, 7.192, 18.144], [0.986, 3.29, 17.13], [4.132, 7.13, 15.814], [5.391, 3.509, 11.68], [4.561, 9.977, 15.82], [7.671, 10.166, 14.72]]}, "structure_after_r2SCAN": {"cell_angstrom": [10.5, 10.5, 29.0], "elements": "O O O Si O O Si O O Si Si Si O O Si Si O Si O Si O Si Si Si O O Si O Si O O O Si Si O O Si O O Si O O Si O O O O O O O O O O Si O Si Si O O Si O O O O O O O O Si O O O O Hf Hf O O O O O O O O Hf Hf O O Hf O O O Hf O O O O Hf Hf O O O O Hf O Hf O O O Hf O Hf Hf O O O O O Hf Hf Hf O O O Hf Hf O O Hf O Hf O O O Hf O Hf O O O O Hf O Hf O O Lu O O Lu O Lu Lu O Ge O Ge Ge O Ge O O O O O O O", "tags": "0110111100111100010000100000110111010111101111010000110011100111100010102121122122212112121111111122221112222122121112211221221112222211211222111111111111111111111111", "positions_angstrom": [[9.99, 1.163, 5.304], [4.902, 9.734, 10.569], [0.231, 4.75, 19.358], [6.334, 0.602, 7.093], [10.164, 8.282, 9.262], [7.954, 5.212, 12.557], [6.844, 2.823, 11.201], [0.411, 9.343, 11.397], [8.33, 4.993, 7.796], [7.31, 4.896, 9.06], [0.053, 1.797, 9.239], [4.175, 8.516, 9.734], [8.278, 9.606, 10.6], [0.468, 2.942, 10.27], [10.016, 8.405, 7.684], [2.273, 7.023, 6.914], [2.165, 5.665, 6.016], [7.775, 6.486, 11.644], [5.89, 4.426, 8.38], [10.462, 2.546, 6.093], [2.137, 4.033, 8.085], [7.879, 7.685, 5.87], [3.92, 3.333, 10.985], [8.198, 4.75, 6.179], [9.816, 9.944, 7.183], [5.176, 10.099, 6.541], [4.969, 8.501, 6.763], [7.59, 0.715, 6.075], [4.242, 0.484, 11.369], [7.317, 6.167, 10.065], [8.616, 7.689, 7.308], [3.986, 1.785, 10.442], [1.089, 4.038, 11.311], [9.591, 8.655, 10.732], [2.608, 6.528, 8.439], [7.634, 3.653, 10.067], [9.007, 10.452, 5.858], [6.632, 4.925, 15.467], [3.846, 4.502, 9.882], [7.758, 0.416, 9.819], [2.653, 0.034, 11.761], [3.49, 7.952, 6.319], [8.156, 9.01, 15.594], [9.132, 7.372, 11.556], [9.049, 1.322, 9.563], [4.798, 0.672, 12.885], [8.546, 9.016, 5.107], [7.645, 2.516, 12.55], [6.987, 0.029, 8.458], [0.841, 7.789, 6.963], [8.214, 6.169, 5.336], [1.482, 3.083, 5.732], [4.286, 7.182, 10.671], [6.316, 1.77, 18.91], [6.249, 7.796, 6.025], [5.566, 3.624, 6.981], [2.519, 5.128, 9.214], [6.607, 7.5, 12.26], [1.095, 0.569, 9.499], [2.477, 4.132, 6.5], [10.492, 2.224, 7.675], [6.664, 1.282, 10.655], [7.552, 1.517, 17.675], [2.618, 9.008, 9.654], [2.563, 3.477, 11.871], [5.664, 2.043, 7.294], [4.088, 3.887, 6.353], [4.992, 8.235, 8.352], [1.643, 9.977, 10.55], [6.736, 4.058, 5.932], [1.43, 5.323, 10.352], [9.41, 3.754, 5.749], [3.744, 0.194, 21.616], [9.147, 5.927, 16.338], [2.331, 5.45, 22.101], [7.586, 1.985, 19.992], [4.534, 5.736, 13.237], [8.952, 1.952, 23.581], [8.954, 8.948, 23.582], [2.732, 5.418, 19.925], [1.216, 0.201, 21.816], [6.467, 3.702, 21.816], [0.894, 8.952, 23.628], [9.158, 3.727, 13.421], [10.248, 0.2, 23.208], [7.846, 6.826, 17.561], [8.7, 9.55, 17.029], [2.332, 8.95, 22.102], [8.261, 2.454, 14.994], [8.953, 5.452, 23.584], [10.516, 2.233, 13.466], [9.078, 3.818, 19.503], [8.608, 4.244, 17.524], [2.332, 1.723, 19.936], [3.425, 3.93, 18.041], [9.982, 1.999, 19.07], [3.676, 7.228, 19.402], [7.265, 3.103, 16.558], [8.995, 7.195, 21.624], [3.702, 8.948, 23.574], [8.996, 0.196, 21.625], [0.893, 1.951, 23.629], [3.705, 2.654, 16.498], [3.013, 9.068, 19.832], [1.651, 5.119, 18.106], [6.468, 0.203, 21.816], [3.742, 3.698, 21.618], [1.214, 3.7, 21.813], [4.995, 7.2, 23.203], [2.453, 1.912, 14.992], [7.584, 8.952, 22.109], [2.33, 1.952, 22.101], [7.623, 8.862, 19.931], [6.141, 1.951, 23.63], [7.813, 5.358, 20.004], [1.752, 8.705, 14.997], [0.321, 9.93, 18.682], [4.995, 0.2, 23.202], [10.248, 3.7, 23.207], [1.121, 1.288, 18.329], [5.834, 3.234, 18.147], [1.217, 7.2, 21.815], [6.468, 7.202, 21.818], [4.507, 4.058, 19.69], [4.995, 3.7, 23.202], [6.142, 5.45, 23.63], [0.268, 6.502, 17.185], [11.059, 2.355, 15.331], [0.488, 0.608, 16.279], [7.582, 1.952, 22.108], [3.7, 1.949, 23.572], [3.702, 5.452, 23.573], [0.895, 5.449, 23.628], [10.247, 7.2, 23.207], [3.744, 8.275, 13.153], [7.067, 7.057, 19.278], [3.744, 7.196, 21.617], [5.676, 0.269, 18.591], [6.65, 8.333, 15.67], [8.992, 3.699, 21.625], [7.583, 5.451, 22.11], [6.142, 8.953, 23.629], [3.903, 0.405, 19.549], [5.288, 5.917, 19.537], [5.259, 8.094, 18.222], [8.712, 0.069, 19.099], [5.054, 2.086, 20.064], [9.23, 7.781, 15.332], [6.792, 1.176, 14.076], [3.168, 1.028, 17.652], [2.975, 10.631, 14.072], [0.22, 8.881, 16.886], [5.476, 2.141, 15.604], [4.907, 7.156, 12.28], [9.957, 4.412, 15.13], [5.072, 5.251, 14.904], [3.252, 7.763, 14.851], [0.098, 4.628, 12.357], [5.238, 8.555, 16.588], [3.698, 4.392, 15.349], [2.704, 6.854, 17.77], [1.33, 3.219, 17.06], [4.468, 6.959, 15.653], [5.411, 3.47, 11.64], [4.094, 9.54, 15.611], [8.015, 10.084, 14.407]]}, "run_times": ["melt and quench of 2 cells with the learned potential PET-MAD, 64 runs (166 atoms): 2,081 to 5,269 s each on 4 vCPUs (AMD EPYC, Intel Xeon).", "r²SCAN relaxation, 128 runs (166 atoms): 111 to 739 s each on 16 vCPUs (AMD EPYC, Intel Xeon).", "HSE06 single point, 4 runs (166 atoms): 415 to 2,049 s each on 16 vCPUs (AMD EPYC, Intel Xeon)."]}